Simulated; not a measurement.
{"formula": "ScPdAgIn", "space_group": "F-43m", "property": "optical response and colour of a metal", "method": {"name": "r²SCAN", "program": "dft", "known_error": "In our tests on 21 metals, its reflectance near 633 nm missed the measured one by 4 percentage points in the median, but by 19 to 28 in copper, TiN and AuAl₂, and in an earlier test by 38 in VN."}, "notes": ["The spectrum is that of independent particles, without local fields or spin–orbit coupling. The free electrons' damping isn't calculated, but taken as 0.1 eV. The transitions between bands are smeared by 0.1 eV, and their lifetimes, which would smooth peaks and dips, are left out.", "A reflectance is a flat surface's at normal incidence, and the colour is that of its mirror reflection in daylight. They and ε are means over polarisations. The film is free-standing and has that mean ε, and the sunlight is AM1.5G. The sphere is far smaller than the wavelength, and a value for a range is a mean over photon energy. The dip is the lowest clear local minimum from 390 to 750 nm, and its place is only rough.", "r²SCAN puts the filled d bands of Ag too high, so any transitions from them begin too low, in a true metal by some tenths of an eV.", "The lowest plasmon is taken as the first energy at which ε₁ rises through zero with an ε₂ under 2, or under 5 if that zero is sharp. The strongest peak of energy loss can lie far higher. Over 8 eV ε₁ often grazes zero, so the plasmon can be many eV wide, and another zero could have counted. Its energy hasn't been tested against measurement."], "structure": {"cell": {"a": 6.633}, "sites": [["Sc", "4a", 0, 0, 0], ["Pd", "4c", 0.25, 0.25, 0.25], ["Ag", "4d", 0.75, 0.75, 0.75], ["In", "4b", 0.5, 0.5, 0.5]], "relaxed_in": "r²SCAN", "starting_structure": "a calculated one from the Open Quantum Materials Database"}, "values": {"unscreened_plasma_energy_of_free_electrons_eV": 4.94, "lowest_plasmon_eV": 11.65, "interband_onset_eV": null, "reflectance_percent": {"450 nm": 32, "550 nm": 39, "633 nm": 55, "650 nm": 59}, "permittivity_at_633_nm": {"ε1": -4.7, "ε2": 7.8}, "dip_in_reflectance": {"wavelength_nm": 480, "reflectance_percent": 29}, "interband_ε2": {"0.5 eV": 71, "0.75 eV": 21, "1 eV": 16, "1.25 eV": 35, "1.5 eV": 20, "2 eV": 7.5, "3 eV": 11, "5 eV": 10}, "plasmonic_quality_−ε1/ε2_at_633_nm": 0.6, "colour_CIELAB": {"L*": 70, "a*": 12, "b*": 11, "C*": 16}, "sunlight_absorbed_by_an_opaque_piece_percent": 42, "daylight_through_a_10_nm_film_percent": 50, "absorption_of_a_small_sphere_in_water_um2_per_um3": {"400 to 700 nm": 21, "700 to 1350 nm": 5.7}, "mean_interband_ε2_from_800_to_2500_nm": 29}, "ground_state": {"method": "r²SCAN", "program": "dft", "energy_above_hull_meV_per_atom": 15, "magnetic_order": "none"}, "notes_on_the_results": {"notes": ["The mean ε₁ first rises through zero at 1.09 eV, but with an ε₂ of 25 that is too damped to count as a plasmon. The lowest zero that is sharp, or has little loss, is the plasmon at 11.65 eV.", "Up to 8 eV, the mean ε₂ of the transitions between bands has local peaks of 35 at 1.2 eV, 16 at 3.2 eV and 5.4 at 6.8 eV. It is already over 1 at 0.3 eV, the lowest energy that is looked at, so no onset is given. A clear window, in which it stays under 1 just above the plasmon, is looked for only where the plasmon lies under 5 eV.", "Between 0.5 and 5 eV, a small sphere of it in water absorbs with its most prominent peak at 2.20 eV, where its cross-section for each volume is 29 μm² per μm³ and ε is −1.2 + 7.4i. By 5 eV that cross-section has risen further, to 50. The sphere's plasmon needs ε₁ near −3.5 and a small ε₂."]}, "run_times": {"this_property": ["r²SCAN single point with independent-particle optics (4 atoms, 9×9×9 k-mesh, 65 bands, k·p interpolation between the k-points): 26 s on 4 vCPUs (AMD EPYC)."]}}